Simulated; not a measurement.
{"formula": "CsIn2Sn2Cl7", "space_group": "Imm2", "property": "refractive index and optical absorption", "method": {"name": "r²SCAN+rVV10 by independent particles, moved to HSE06's gap, without excitons, local fields, phonons or spin–orbit coupling", "program": "dft", "known_error": "In our tests on 54 crystals with direct gaps over 1.2 eV, it missed the refractive index measured below the gap by 3% on average, while Abbe numbers were about a quarter too high, and absorption near the edge was often only half the measured."}, "notes": ["The onsets share the error of HSE06's gap. In our tests on 31 oxides and halides of Zn, Cd, Ga, In, Ge, Sn or Sb, HSE06's gap was nearly always narrower than the measured one, by 0.55 eV on average.", "If this is a halide perovskite, its gap with the coupling is far too narrow: in our tests by 0.5 eV with germanium, and in static cubic cells by 1.1 to 2.1 with tin and 1.5 with lead.", "Coordinates of k are in the reciprocal axes of the conventional cell.", "The remaining notes are on the crystal's structure and ground state.", "The gap of a halide in r²SCAN+rVV10 is typically 25 to 35% too narrow, by our tests.", "With spin–orbit coupling a gap in r²SCAN+rVV10 is usually too narrow, so it needn't be nearer the real one than the gap without."], "caution": "Some of these results are doubtful; see the notes after them.", "values": {"refractive_index_at_long_wavelengths": 2.18, "electronic_permittivity": 4.74, "refractive_index_at_589_nm": 2.45, "refractive_index_at_589_nm_by_polarisation": {"along a": 2.48, "along b": 2.44, "along c": 2.42}, "birefringence_at_long_wavelengths": 0.041, "birefringence_at_589_nm": 0.057, "abbe_number": null, "onset_of_direct_absorption_at_1_per_μm_eV": 2.26, "onset_above_band_gap_eV": 0.02, "onset_of_direct_absorption_at_10_per_μm_eV": 2.69, "direct_absorption_at_589_nm_per_μm": 0, "efficiency_of_an_ideal_solar_cell_0.5_μm_thick_by_direct_absorption_percent": 16.9}, "structure": {"cell": {"a": 5.577, "b": 22.961, "c": 6.158}, "sites": [["Cs", "2a", 0, 0, 0], ["In", "4d", 0, 0.2843, 0.4065], ["Sn", "4d", 0, 0.3851, 0.0082], ["Cl", "2b", 0, 0.5, 0.1013], ["Cl", "4d", 0, 0.1142, 0.4983], ["Cl", "4d", 0, 0.2633, 0.8582], ["Cl", "4d", 0, 0.4093, 0.6058]], "relaxed_in": "r²SCAN+rVV10", "starting_structure": "a calculated one from the Alexandria database"}, "ground_state": {"method": "r²SCAN+rVV10", "program": "dft", "energy_above_hull_meV_per_atom": 104, "magnetic_order": "none"}, "notes_on_the_results": {"notes": ["Every transition is moved up by 0.38 eV, which makes the least direct gap 2.24 eV, as in HSE06. That is also its band gap.", "The transition across r²SCAN+rVV10's least direct gap, at the zone-boundary point k = (0.5, 0.5, 0.5), is weak: its Kane energy 2|p|²/m is 0.71 eV, as a mean over polarisations (1.2 along a, 0.87 along b and 0.00 along c). The first transition at that point whose mean Kane energy is 1 eV or more lies 0.42 eV higher.", "Some polarisation reaches 1 per μm at 2.25 eV, and at 2.36 eV all of them do, a spread of 0.11 eV. By axis, it is first reached at 2.25 eV along a, 2.25 eV along b and 2.36 eV along c.", "Up to 9 eV, the mean ε₂, smoothed by 0.1 eV, has peaks of 4.6 at 4.4 eV and 3.8 at 6.3 eV.", "The mean index rises by 0.3114 from 656 to 486 nm, for an Abbe number of 4.7, which doesn't count, since the crystal absorbs at or near those wavelengths.", "Sunlight (AM1.5G) offers 9.9 mA/cm² above the band gap of 2.24 eV, of which a film 500 nm thick on a mirror, with no reflection at its front, absorbs 9.4. With only the radiative loss of a perfect absorber with that gap, a film's efficiency would be 16.9%.", "Spin–orbit coupling, which is left out, narrows the least direct gap by 0.14 eV, and may move the onsets by as much. The absorption at 589 nm could then be much stronger."]}, "run_times": {"this_property": ["HSE06 single point with band energies (12 atoms, 25 k-points, bands at 4 k-points): 24 s on 16 vCPUs (Intel Xeon).", "r²SCAN+rVV10 single point with independent-particle optics (12 atoms, 48 k-points, 24-point k-mesh for the optics, 125 bands, k·p interpolation between the k-points): 1.7 min on 4 vCPUs (Intel Xeon).", "r²SCAN+rVV10 single point with independent-particle optics (12 atoms, 48 k-points, 1 k-point for the optics, 24 empty bands): 93 s on 4 vCPUs (Intel Xeon).", "Together these used 19 vCPU-minutes."]}}